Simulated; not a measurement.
{"molecule": "HfCl3Br", "what": "The cross section and rate for the ionisation of bromotrichlorohafnium by electrons, with its polarisability, in the gas", "formula": "BrCl3Hf", "about": "Each species is calculated as one molecule in vacuum, in its lowest form found. Molecules are chosen to fill series, and some have never been made.", "series": ["The ions of MCl3Br, in the gas", "The ions of HfCl3X, in the gas", "The ions of HfClₙBr, in the gas", "The ions of HfCl₄₋ₙBrₙ, in the gas"], "method": {"structure": "The lowest form found of the neutral, a singlet, from starts that the learned potential OrbMol-v2 proposed. It was relaxed in ωB97X-D3(BJ), in PySCF.", "cross_section": "The binary-encounter-Bethe (BEB) model of Kim and Rudd (Phys. Rev. A 50, 3954), a formula with no fitted constant, on the binding and kinetic energies of Hartree–Fock orbitals from PySCF 2.15.1. Those are in def2-TZVP. The level with the largest share (94%) of the orbital that ωB97X-D3(BJ)'s ion lacks is moved to ωB97M-V's vertical ionisation energy, as is any that lies above that, and the others keep Hartree–Fock's energies, which are often too deep. The rates depend strongly on those levels, so they're rougher than the peak. It's the total over all the ions that a collision gives, but leaves out excitation followed by autoionisation. Orbitals of like energies are listed together. Atoms beyond Ne have that basis uncontracted, and SBKJC core potentials, after Huo and Kim (Chem. Phys. Lett. 319, 576). Ionisation from those cores is left out.", "on_G₀W₀'s_levels": "The same sum, on ωB97X-D3(BJ)'s orbitals in that basis, with their binding energies from PySCF's G₀W₀ (density-fitted, by analytic continuation), and with no level moved. Each estimates a band of the photoelectron spectrum, without spin–orbit coupling, though beyond about 20 eV a real band often breaks up into satellites. Levels that DFT puts deeper than 40 eV only keep DFT's energies, and are marked so. A level's make-up is Löwdin's, in the free atoms' orbitals.", "dipole_and_polarisability": "ωB97M-V without its VV10 term, in PySCF, with all electrons in x2c-TZVPPall and diffuse functions. The polarisability is the electronic part alone, from the dipole in small static fields."}, "checks_against_measurements": ["On 1 measured peak cross section of a transition metal's compound, BEB on Hartree–Fock's levels is off by 0.30 Å² (2.0%), but that is too few to judge. BEB on G₀W₀'s levels is off by 9.7%.", "The rates, and the cross sections away from the peak, aren't checked.", "On 23 measured first photoelectron bands of transition metals' compounds (mostly closed shells), G₀W₀ is off by a mean of 0.25 eV (2.6%) and at most 0.7 eV, which passes the limit of 5% that was set beforehand. Their deeper levels aren't checked.", "On 16 measured polarisabilities (of hydrides, halides, three metallocenes and OsO4), ωB97M-V is off by a mean of 0.31 Å³ (3.6%), which passes the limit of 6% that was set beforehand, as do its trends. It had no case like this one, so this counts as unchecked."], "vertical_ionisation_energy_eV": {"ωB97M-V": 11.28, "PBE0-D3(BJ)": 11.0, "r²SCAN-D4": 10.76, "B2GP-PLYP-D3(BJ)": 11.28, "CCSD(T)": 11.37}, "Hartree–Fock_orbitals_[binding_eV,kinetic_eV,electrons]": [[12.1, 18.9, 4, "moved to the ionisation energy"], [13.0, 23.7, 2], [13.5, 21.8, 6], [14.0, 21.6, 6], [14.6, 26.2, 4], [15.3, 23.0, 2], [28.4, 14.3, 2], [29.8, 15.8, 6], [47.7, 43.1, 6], [84.4, 33.2, 2]], "BEB_cross_section_Å²": {"12 eV": 0.185, "15 eV": 1.73, "20 eV": 6.04, "30 eV": 11.3, "50 eV": 15.3, "70 eV": 16.0, "100 eV": 15.4, "200 eV": 11.9, "500 eV": 6.85, "1000 eV": 4.12}, "its_peak": {"eV": 70, "Å²": 16.0}, "BEB_rate_coefficient_for_Maxwellian_electrons_m³_per_s": {"kT = 2 eV": {"value": 2.4e-16, "with_the_methods'_highest_and_lowest_ionisation_energies": [2.3e-16, 2.9e-16]}, "kT = 3 eV": {"value": 2.6e-15, "with_the_methods'_highest_and_lowest_ionisation_energies": [2.5e-15, 2.9e-15]}, "kT = 5 eV": {"value": 2e-14, "with_the_methods'_highest_and_lowest_ionisation_energies": [2e-14, 2.1e-14]}, "kT = 10 eV": {"value": 1.1e-13, "with_the_methods'_highest_and_lowest_ionisation_energies": [1.1e-13, 1.1e-13]}}, "on_G₀W₀'s_levels": {"G₀W₀_levels_[binding_eV,kinetic_eV,electrons,make-up]": [[11.5, 19.7, 4, "74% Br 4p, 23% Cl 3p"], [12.2, 24.1, 2, "100% Cl 3p"], [12.6, 21.8, 4, "81% Cl 3p"], [12.6, 22.0, 2, "49% Br 4p, 47% Cl 3p"], [13.1, 21.9, 6, "69% Cl 3p"], [13.6, 26.4, 4, "81% Cl 3p"], [14.2, 22.9, 2, "78% Cl 3p"], [24.0, 14.6, 2, "88% Br 4s"], [25.0, 15.8, 6, "88% Cl 3s"], [43.3, 43.0, 6, "98% Hf 5p", "DFT's"], [75.6, 33.6, 2, "98% Hf 5s", "DFT's"]], "BEB_cross_section_Å²": {"12 eV": 0.12, "15 eV": 2.51, "20 eV": 7.22, "30 eV": 13.0, "50 eV": 17.3, "70 eV": 17.9, "100 eV": 17.0, "200 eV": 13.1, "500 eV": 7.46, "1000 eV": 4.47}, "its_peak": {"eV": 68, "Å²": 17.9}, "BEB_rate_coefficient_for_Maxwellian_electrons_m³_per_s": {"kT = 2 eV": 3.1e-16, "kT = 3 eV": 3.2e-15, "kT = 5 eV": 2.4e-14, "kT = 10 eV": 1.3e-13}, "agreement": "Its first level, at 11.49 eV, is 1% above ωB97M-V's vertical ionisation energy without its spin–orbit shift. Its peak is 12% above that on Hartree–Fock's levels, and its rate at kT = 3 eV is 25% above theirs."}, "in_ωB97M-V": {"dipole_moment_D": 0.11, "mean_polarisability_Å³": 15.0}, "atoms_in_ωB97X-D3(BJ)_Å": "Hf 0.000 0.000 0.000; Cl 0.063 1.636 1.634; Cl -0.588 -2.020 0.961; Cl -1.569 0.575 -1.599; Br 2.215 -0.203 -1.052", "run_times": ["ωB97X-D3(BJ) relaxations of a neutral species, with its vibrations, and its single points in four functionals and with spin–orbit coupling, and its ions at that structure, its Hartree–Fock orbitals and its dipole in small fields, in PySCF (5 atoms): 569 s on 8 vCPUs (AMD EPYC).", "ωB97X-D3(BJ) single points of a neutral and its cation, with the neutral's Hartree–Fock orbitals and G0W0 levels, in PySCF (5 atoms): 136 s on 4 vCPUs (AMD EPYC)."]}